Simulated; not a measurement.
{"formula": "SrV4O8", "space_group": "C2/m", "property": "dielectric response", "method": {"name": "r²SCAN+U (U = 1 eV on V) finite displacements for the vibrations and the Born charges, by forces and Berry phases, and HSE06 perturbation theory for the electronic permittivity, at 0 K, in its magnetic order", "program": "dft", "known_error": "In our tests of this method on magnetic insulators in which HSE06 gave a value, most of them with a U, the electronic permittivity was typically 5% from the measured one (12 crystals, whose mean errors reached 10%), and the static one typically 7% (15, many measured at room temperature, whose mean errors reached 21%)."}, "notes": ["Perturbation theory here doesn't take r²SCAN with spin, so the electronic permittivity is HSE06's, on the same structure.", "The indices and the reflectance, at normal incidence, hold well below the gap and above the vibrations, and the polarisability is by Clausius and Mossotti's relation. A single permittivity is a mean over directions, and the single index and the reflectance follow from the mean electronic permittivity. The principal indices are listed lowest first, and the birefringence is their spread.", "Tensors have x along a and y in the plane of a and b, and a Born tensor is that of the atom at its site's listed position, with a row for each direction of the field. An element's sites are numbered in the structure's order.", "The listed frequencies are harmonic, at Γ and transverse, with each degenerate set given once, and a negative one is imaginary. Stability away from Γ wasn't calculated.", "The remaining notes are on the crystal's structure and ground state.", "In our tests on oxides, the gap in r²SCAN with a U missed measured ones by 0.5 eV on average, and was about as often too wide as too narrow.", "r²SCAN+U can choose the wrong magnetic order, or give one to a crystal that really has none."], "caution": "Some of these results are doubtful; see the notes after them.", "values": {"static_permittivity": null, "electronic_permittivity": 4.36, "ionic_permittivity": null, "refractive_index": 2.09, "principal_refractive_indices": [1.635, 2.238, 2.325], "birefringence": 0.689, "reflectance_below_the_gap": 0.124, "electronic_polarisability_Å3_per_formula_unit": 22.3, "static_permittivity_tensor": null, "electronic_permittivity_tensor": [[5.4, 0, 0.02], [0, 5.01, 0], [0.02, 0, 2.67]], "born_charges_e": [{"site": "Sr", "mean": 2.8, "tensor": [[1.94, 0, -0.12], [0, 2.37, 0], [0, 0, 4.1]]}, {"site": "V1", "mean": 2.3, "tensor": [[2.0, 0, -0.65], [0, 3.64, 0], [0.06, 0, 1.26]]}, {"site": "V2", "mean": 5.67, "tensor": [[8.14, 0, 0.17], [0, 7.19, 0], [0.1, 0, 1.69]]}, {"site": "O1", "mean": -2.73, "tensor": [[-2.97, 0, 0.8], [0, -3.83, 0], [0.25, 0, -1.38]]}, {"site": "O2", "mean": -2.15, "tensor": [[-2.35, 0, 0.86], [0, -3.15, 0], [-0.32, 0, -0.94]]}, {"site": "O3", "mean": -2.25, "tensor": [[-2.9, 0.37, -0.56], [-0.26, -2.51, -0.66], [-0.05, -0.3, -1.34]]}], "infrared_active_frequencies_cm-1": [-65, 72, 108, 155, 209, 249, 292, 359, 363, 383, 387, 460, 478, 492, 541, 564, 565, 663], "permittivity_that_each_adds": null, "other_optical_frequencies_cm-1": [145, 149, 200, 228, 262, 339, 348, 370, 382, 397, 447, 473, 485, 497, 537, 547, 614, 657], "highest_polar_longitudinal_frequency_cm-1": 755}, "structure": {"cell": {"a": 10.041, "b": 5.935, "c": 7.797, "beta": 130.36}, "sites": [["Sr", "2a", 0, 0, 0], ["V", "4h", 0, 0.2411, 0.5], ["V", "4i", 0.2768, 0, 0.5356], ["O", "4i", 0.0113, 0, 0.3363], ["O", "4i", 0.5048, 0, 0.6776], ["O", "8j", 0.2409, 0.2434, 0.326]], "relaxed_in": "r²SCAN+U (U = 1 eV on V)", "starting_structure": "a calculated one from the Alexandria database"}, "ground_state": {"method": "r²SCAN+U", "program": "dft", "energy_above_hull_meV_per_atom": 86, "magnetic_order": "ferromagnetic", "kind_of_order_is_decided_in_this_method": false}, "notes_on_the_results": {"notes": ["The static permittivity is too unsure to count as a result. A vibration at Γ is imaginary, at 65i cm⁻¹, so in r²SCAN+U the crystal would distort, unless zero-point motion or heat holds it. The ions' response holds only at a minimum. Moving the atoms along the vibration at 65i cm⁻¹ would lower the space group to C2. From the electrons and the real vibrations alone, the static permittivity would be 14.2 along b, and from 5.72 to 25.0 in the plane of a and c, with a mean of 15.0. That leaves out a polar vibration that came out imaginary or at zero, so a real crystal's value may be far higher for a field along that vibration's dipole.", "The lowest optical vibration's kinetic energy is 55% V and 42% O, and the highest one's 72% O and 28% V.", "By site, the lowest vibration's kinetic energy is 40% V2, 25% O1 and 16% V1.", "Where the gap without exact exchange is narrow or closed, as it is here, HSE06's electronic permittivity can be far off.", "The structure's symmetry forbids piezoelectricity.", "For comparison, the crystal was relaxed again and calculated wholly in PBEsol, with a U of 2.4 eV on V. Its volume there is 1.4% smaller. Its gap on the k-mesh is then 0.49 eV. That gives a mean electronic permittivity of 7.63 and no firm static one, with the lowest vibration at 171i cm⁻¹. That relaxation, and any run in PBEsol with phonons or Berry phases, count in this record's times, but not in its values.", "The remaining notes are on the crystal's structure and ground state.", "The magnetic order is undecided, since the lowest states are too close to rank with confidence."]}, "run_times": {"this_property": ["r²SCAN+U finite-difference Γ-point phonons with their ground state (13 atoms, 245 k-points, spin-polarised): 17 min on 16 vCPUs (Intel Xeon).", "r²SCAN+U single point with Berry-phase polarisation, 24 runs (13 atoms, 7×7×7 k-mesh, spin-polarised): 33 s to 2.7 min each on 16 vCPUs, summing to 28 min.", "HSE06 single point (13 atoms, 45 k-points, spin-polarised): 2.3 min on 16 vCPUs (AMD EPYC).", "HSE06 DFPT permittivity and Born charges with their ground state (13 atoms, 45 k-points, further k-points of its own for the field's response, spin-polarised): 5.7 min on 32 vCPUs (Intel Xeon).", "PBEsol+U single point, 5 runs (13 atoms, spin-polarised): from 4 s (36 k-points, light settings) to 18 s (245 k-points) on 4 vCPUs, summing to 42 s.", "PBEsol+U single point (13 atoms, 256 k-points, spin-polarised): 7 s on 16 vCPUs (AMD EPYC).", "PBEsol+U search for the lowest filling of the orbitals, 2 runs (13 atoms, 16 k-points, spin-polarised, light settings): 4 to 23 s each on 4 vCPUs (AMD EPYC).", "PBEsol+U relaxation (13 atoms, 100 k-points, spin-polarised, 7 steps): 16 s on 16 vCPUs (Intel Xeon).", "PBEsol+U single point with band energies, 2 runs (13 atoms, 245 k-points, spin-polarised): 24 s (bands at 22 k-points) and 81 s (bands at 216 k-points) on 4 vCPUs (Intel Xeon).", "PBEsol+U DFPT Γ-point phonons, permittivity and Born charges with their ground state (13 atoms, 245 k-points, further k-points of its own for the field's response, spin-polarised): 7.5 min on 16 vCPUs (Intel Xeon).", "Together these used 18 vCPU-hours."]}}